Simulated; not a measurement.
{"formula": "Sc3Cu2Ag", "space_group": "P4/mmm", "property": "orbital make-up of the electronic states", "method": {"name": "r²SCAN, with Löwdin's projections of the states", "program": "our DFT code", "known_error": "In our tests on 61 crystals, our DFT code and VASP agreed within 0.05 eV on a centre and 1 point on a share nine times in ten, but another choice of orbitals often changes a share by 10 to 60% of itself, and typically moves a centre by 0.1 eV, or by 0.3 for an early metal's d and 0.7 for a metal's p."}, "notes": ["Our DFT code projects the states on free atoms' orbitals, made orthogonal by Löwdin's method, and our own script averages over energy, so counts and shares are approximate.", "A shell's centre is the mean energy of the middle 80% of its filled states, over all its element's atoms, and its marks are the means around their 10% and 90% points. Its count includes its share of the bonds, so a formally empty shell has one too.", "Energies are from the Fermi level, and states are counted down to −12 eV, or −17 for Sc 3d. A shell may have gaps between its marks, so its centre is a mean and needn't be a level. Weight in a distant band can pull a mark far out, and the centre too.", "Densities of states are of both spins, and are converged to about 5%, except beside narrow peaks and in dips. Those at the Fermi level are averaged over about 0.1 eV, so beside a steep edge they take in its tail.", "The rest of the states lies in shells that aren't named, such as most elements' outer s, or in no orbital, as between the atoms. Most metals' empty p shells aren't projected on, so their neighbours' counts and shares take in part of that weight.", "The d shell of Sc is wide enough to take in part of the neighbours' states, so its weight in the filled states and at the Fermi level can be too high."], "structure": {"cell": {"a": 3.272, "c": 10.046}, "sites": [["Sc", "1a", 0, 0, 0], ["Sc", "2g", 0, 0, 0.3174], ["Cu", "2h", 0.5, 0.5, 0.1599], ["Ag", "1d", 0.5, 0.5, 0.5]], "relaxed_in": "r²SCAN", "starting_structure": "a calculated one from the Alexandria database"}, "values": {"filled_shells": {"Sc 3d": {"electrons_per_atom": 1.9, "centre_eV": -1.83, "lower_mark_eV": -4.5, "upper_mark_eV": -0.2}, "Cu 3d": {"electrons_per_atom": 9.7, "centre_eV": -3.36, "lower_mark_eV": -3.8, "upper_mark_eV": -2.8}, "Ag 4d": {"electrons_per_atom": 9.7, "centre_eV": -5.38, "lower_mark_eV": -5.8, "upper_mark_eV": -4.6}}, "states_at_the_fermi_level_per_eV_per_atom": 0.66, "mean_states_per_eV_per_atom_in_ranges_from_the_fermi_level": {"−1.5 to 0 eV": 0.59, "−0.3 to 0 eV": 0.67, "0 to 0.3 eV": 0.68, "0 to 1.5 eV": 0.98}, "shares_at_the_fermi_level_percent": {"Sc 3d": 63, "Cu 3d": 6, "Ag 4d": 1, "the rest": 30}, "states_at_the_fermi_level_per_eV_per_atom_of_its_element": {"Sc 3d": 0.83, "Cu 3d": 0.11, "Ag 4d": 0.057}}, "ground_state": {"method": "r²SCAN", "program": "our DFT code", "energy_above_hull_meV_per_atom": 2, "magnetic_order": "none"}, "notes_on_the_results": {"notes": ["Within 1.5 eV of the Fermi level the density of states, per eV and atom and averaged over about 0.1 eV, is highest (1.86) at +0.60 eV. It stays above half of that from +0.38 to +0.83 eV. Within 1.5 eV of the Fermi level it is lowest (0.29) at +1.00 eV."]}, "run_times": {"this_property": ["Our DFT code, r²SCAN single point with density of states (6 atoms, 484 k-points, 2,800-point k-mesh for the density of states): 37 s on 4 vCPUs (AMD EPYC)."]}}